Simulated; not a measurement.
{"formula": "Cu5Au6Ga", "space_group": "Immm", "property": "orbital make-up of the electronic states", "method": {"name": "r²SCAN, with Löwdin's projections of the states", "program": "our DFT code", "known_error": "In our tests on 61 crystals, our DFT code and VASP agreed within 0.05 eV on a centre and 1 point on a share nine times in ten, but another choice of orbitals often changes a share by 10 to 60% of itself, and typically moves a centre by 0.1 eV, or by 0.3 for an early metal's d and 0.7 for a metal's p."}, "notes": ["Our DFT code projects the states on free atoms' orbitals, made orthogonal by Löwdin's method, and our own script averages over energy, so counts and shares are approximate.", "A shell's centre is the mean energy of the middle 80% of its filled states, over all its element's atoms, and its marks are the means around their 10% and 90% points. Its count includes its share of the bonds, so a formally empty shell has one too.", "Energies are from the Fermi level, and states are counted down to −12 eV, or −17 for Ga 4s and Ga 4p. A shell may have gaps between its marks, so its centre is a mean and needn't be a level. Weight in a distant band can pull a mark far out, and the centre too.", "Densities of states are of both spins, and are converged to about 5%, except beside narrow peaks and in dips. Those at the Fermi level are averaged over about 0.1 eV, so beside a steep edge they take in its tail.", "These states are calculated without spin–orbit coupling, which would split Au 5d."], "caution": "Some of these results are doubtful; see the notes after them.", "structure": {"cell": {"a": 4.166, "b": 6.821, "c": 12.503}, "sites": [["Cu", "2a", 0, 0, 0], ["Cu", "4i", 0, 0, 0.3311], ["Cu", "4j", 0.5, 0, 0.1674], ["Au", "4h", 0, 0.253, 0.5], ["Au", "8l", 0, 0.2488, 0.1673], ["Ga", "2d", 0.5, 0, 0.5]], "relaxed_in": "r²SCAN", "starting_structure": "a calculated one from the Alexandria database"}, "values": {"filled_shells": {"Cu 3d": {"electrons_per_atom": 9.8, "centre_eV": -2.56, "lower_mark_eV": -4.6, "upper_mark_eV": -1.8}, "Au 5d": {"electrons_per_atom": 9.7, "centre_eV": -4.95, "lower_mark_eV": -6.5, "upper_mark_eV": -2.5}, "Ga 4s": {"electrons_per_atom": 1.4, "centre_eV": -7.14, "lower_mark_eV": -10.1, "upper_mark_eV": -1.1}, "Ga 4p": {"electrons_per_atom": 2.6, "centre_eV": -4.47, "lower_mark_eV": -7.8, "upper_mark_eV": -0.6}}, "states_at_the_fermi_level_per_eV_per_atom": 0.3, "mean_states_per_eV_per_atom_in_ranges_from_the_fermi_level": {"−1.5 to 0 eV": 0.33, "−0.3 to 0 eV": 0.3, "0 to 0.3 eV": 0.29, "0 to 1.5 eV": 0.26}, "shares_at_the_fermi_level_percent": {"Au 5d": 16, "Cu 3d": 16, "Ga 4p": 13, "Ga 4s": 4, "the rest": 52}, "states_at_the_fermi_level_per_eV_per_atom_of_its_element": {"Cu 3d": 0.11, "Au 5d": 0.094, "Ga 4s": 0.13, "Ga 4p": 0.47}}, "ground_state": {"method": "r²SCAN", "program": "our DFT code", "energy_above_hull_meV_per_atom": 16, "magnetic_order": "none"}, "notes_on_the_results": {"notes": ["Within 1.5 eV of the Fermi level the density of states, per eV and atom and averaged over about 0.1 eV, is highest (0.45) at the lower end of that range. Within 1.5 eV of the Fermi level it is lowest (0.21) at the upper end of that range.", "The rest of the states lies in shells that aren't named, such as most elements' outer s, or in no orbital, as between the atoms. At the Fermi level it is so large that the named shells are a poor description. Most metals' empty p shells aren't projected on, so their neighbours' counts and shares take in part of that weight."]}, "run_times": {"this_property": ["Our DFT code, r²SCAN single point with density of states (12 atoms, 9×9×9 k-mesh, 17×17×17 k-mesh for the density of states): 2.0 min on 16 vCPUs (Intel Xeon)."]}}